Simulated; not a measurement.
{"formula": "Ca3B2S6", "space_group": "C2/c", "property": "electronic permittivity and Born charges", "method": {"name": "HSE06 perturbation theory, with the ions held, on the structure from r²SCAN", "program": "dft", "known_error": "In our tests of HSE06 on 19 crystals without moments, the electronic permittivity was typically 2% from the measured one, and at worst 35% too low."}, "notes": ["The indices and the reflectance, at normal incidence, hold well below the gap and above the vibrations, and the polarisability is by Clausius and Mossotti's relation. A single permittivity is a mean over directions, and the single index and the reflectance follow from the mean electronic permittivity. The principal indices are listed lowest first, and the birefringence is their spread.", "Tensors have x along a and y in the plane of a and b, and a Born tensor is that of the atom at its site's listed position, with a row for each direction of the field. An element's sites are numbered in the structure's order.", "The structure's stability wasn't tested in HSE06.", "The remaining notes are on the crystal's structure and ground state.", "The gap in r²SCAN is typically 20 to 30% too narrow, by our tests."], "caution": "Some of these results are doubtful; see the notes after them.", "structure": {"cell": {"a": 9.696, "b": 6.46, "c": 14.965, "beta": 103.73}, "sites": [["Ca", "4e", 0, 0.0265, 0.25], ["Ca", "8f", 0.1627, 0.479, 0.5869], ["B", "8f", 0.1392, 0.3862, 0.8655], ["S", "8f", 0.0703, 0.1878, 0.9305], ["S", "8f", 0.1102, 0.346, 0.3941], ["S", "8f", 0.226, 0.2904, 0.7793]], "relaxed_in": "r²SCAN", "starting_structure": "a guess, made by putting other elements into another crystal's structure, and relaxing or resizing it with learned potentials"}, "values": {"electronic_permittivity": 4.47, "refractive_index": 2.11, "principal_refractive_indices": [1.981, 2.173, 2.184], "birefringence": 0.203, "reflectance_below_the_gap": 0.128, "electronic_polarisability_Å3_per_formula_unit": 29.2, "electronic_permittivity_tensor": [[4.28, 0, -0.4], [0, 4.77, 0], [-0.4, 0, 4.37]], "born_charges_e": [{"site": "Ca1", "mean": 2.52, "tensor": [[2.56, 0, 0.31], [0, 2.8, 0], [0.1, 0, 2.21]]}, {"site": "Ca2", "mean": 2.45, "tensor": [[2.53, 0.32, 0.01], [0.16, 2.23, -0.03], [0.1, -0.17, 2.6]]}, {"site": "B", "mean": 1.48, "tensor": [[0.93, -0.27, -1.15], [-0.28, 2.28, 0.31], [-1.12, 0.31, 1.22]]}, {"site": "S1", "mean": -1.71, "tensor": [[-1.55, 0.06, 0.28], [0.1, -1.93, -0.02], [0.21, -0.01, -1.64]]}, {"site": "S2", "mean": -1.77, "tensor": [[-1.39, 0, 0.16], [0, -2.5, 0.04], [0.19, 0.03, -1.43]]}, {"site": "S3", "mean": -1.71, "tensor": [[-1.81, 0.13, 0.55], [0.11, -1.47, -0.02], [0.57, -0.07, -1.85]]}]}, "ground_state": {"method": "r²SCAN", "program": "dft", "energy_above_hull_meV_per_atom": 35, "magnetic_order": "none"}, "notes_on_the_results": {"notes": ["Those differ slightly, which adds to the error of any difference between the runs, and can by itself fail a check.", "The field's k-mesh was a little too coarse. So HSE06's response is corrected by two thirds of the change that r²SCAN shows from that mesh to a converged one, since HSE06's electronic permittivity changed by about that share in our tests. Uncorrected, the mean electronic permittivity is 4.42."]}, "run_times": {"this_property": ["HSE06 single point (22 atoms, 9 k-points): 23 s on 16 vCPUs (Intel Xeon).", "HSE06 DFPT permittivity and Born charges with their ground state (22 atoms, 9 k-points): 9.6 min on 16 vCPUs (Intel Xeon).", "r²SCAN DFPT permittivity and Born charges with their ground state (22 atoms, 9 k-points): 1.9 min on 16 vCPUs (Intel Xeon).", "r²SCAN DFPT permittivity and Born charges with their ground state (22 atoms, 36 k-points, further k-points of its own for the field's response): 17 s on 16 vCPUs (Intel Xeon).", "Together these used 3.3 vCPU-hours."]}}